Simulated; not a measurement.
{"formula": "Sr4Pd", "space_group": "Pm-3m", "property": "optical response and colour of a metal", "method": {"name": "r²SCAN", "program": "dft", "known_error": "In our tests on 21 metals, its reflectance near 633 nm missed the measured one by 4 percentage points in the median, but by 19 to 28 in copper, TiN and AuAl₂, and in an earlier test by 38 in VN."}, "notes": ["The spectrum is that of independent particles, without local fields or spin–orbit coupling. The free electrons' damping isn't calculated, but taken as 0.1 eV. The transitions between bands are smeared by 0.1 eV, and their lifetimes, which would smooth peaks and dips, are left out.", "A reflectance is a flat surface's at normal incidence, and the colour is that of its mirror reflection in daylight. They and ε are means over polarisations. The film is free-standing and has that mean ε, and the sunlight is AM1.5G. The sphere is far smaller than the wavelength, and a value for a range is a mean over photon energy.", "The lowest plasmon is taken as the first energy at which ε₁ rises through zero with an ε₂ under 2, or under 5 if that zero is sharp. The strongest peak of energy loss can lie far higher."], "caution": "The crystal's structure or ground state is in some doubt; see the notes after the results.", "structure": {"cell": {"a": 6.106}, "sites": [["Sr", "1a", 0, 0, 0], ["Sr", "3c", 0, 0.5, 0.5], ["Pd", "1b", 0.5, 0.5, 0.5]], "relaxed_in": "r²SCAN", "starting_structure": "a calculated one from the Alexandria database"}, "values": {"unscreened_plasma_energy_of_free_electrons_eV": 3.03, "lowest_plasmon_eV": 5.16, "interband_onset_eV": null, "reflectance_percent": {"450 nm": 46, "550 nm": 58, "633 nm": 73, "650 nm": 73}, "permittivity_at_633_nm": {"ε1": -8.2, "ε2": 4.9}, "interband_ε2": {"0.5 eV": 44, "0.75 eV": 33, "1 eV": 31, "1.25 eV": 22, "1.5 eV": 13, "2 eV": 4.4, "3 eV": 3.1, "5 eV": 1.4}, "plasmonic_quality_−ε1/ε2_at_633_nm": 1.7, "colour_CIELAB": {"L*": 83, "a*": 4, "b*": 15, "C*": 15}, "sunlight_absorbed_by_an_opaque_piece_percent": 36, "daylight_through_a_10_nm_film_percent": 61, "absorption_of_a_small_sphere_in_water_um2_per_um3": {"400 to 700 nm": 59, "700 to 1350 nm": 6.5}, "mean_interband_ε2_from_800_to_2500_nm": 29}, "ground_state": {"method": "r²SCAN", "program": "dft", "energy_above_hull_meV_per_atom": 14, "magnetic_order": "none"}, "notes_on_the_results": {"notes": ["With the transitions between bands, the lowest plasmon lies at 5.16 eV, where the mean ε₁ rises through zero and ε₂, with the free electrons' part, is 1.3.", "Up to 8 eV, the mean ε₂ of the transitions between bands has local peaks of 1.8 at 6.4 eV and 1.2 at 7.8 eV. It is already over 1 at 0.3 eV, the lowest energy that is looked at, so no onset is given. A clear window, in which it stays under 1 just above the plasmon, is looked for only where the plasmon lies under 5 eV.", "Between 0.5 and 5 eV, a small sphere of it in water absorbs with its most prominent peak at 3.96 eV, where its cross-section for each volume is 116 μm² per μm³ and ε is −1.8 + 2.4i. The sphere's plasmon needs ε₁ near −3.5 and a small ε₂.", "The remaining notes are on the crystal's structure and ground state.", "The crystal lies 14 meV per atom above another structure of this formula, one from OQMD in space group I4/mmm."]}, "run_times": {"this_property": ["r²SCAN single point with independent-particle optics (5 atoms, 256 k-points, 115 bands, k·p interpolation between the k-points): 44 s on 4 vCPUs (AMD EPYC)."]}}